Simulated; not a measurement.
{"formula": "ErPO4", "space_group": "I4_1/amd", "property": "the optical frequencies, with the atoms that move in each", "method": {"name": "lattice dynamics at Γ, starting from the crystal as relaxed in B3LYP", "program": "our DFT code", "run_in": "B3LYP", "as_run": ["Our DFT code calculated the vibrations at Γ by perturbation theory in B3LYP, for the relaxed crystal."], "in_general": "The harmonic frequencies at the zone centre of the primitive cell are calculated in the ground state's own method and magnetic order, for a metal or an insulator. They leave out the longitudinal shift, anharmonicity and the rest of the zone, so they can't show that a crystal is stable. Against 15 or more crystals' measurements, r²SCAN's and HSE06's highest frequency was typically 2 or 3% off, more if soft. Our DFT code gives the force constants, or VASP the forces on displaced atoms, from which our own scripts take them. The scripts impose the crystal's symmetry and the acoustic sum rule, and find the modes.", "caveats": ["Our PAW files hold the 4f electrons of Er in the core, as those of a trivalent ion, so its 4f moments and levels are left out unless a method treats that shell by name."]}, "notes": ["Our DFT code calculated the vibrations at Γ by perturbation theory in B3LYP, for the relaxed crystal."], "structure": {"origin_choice": 2, "cell": {"a": 6.898, "c": 6.018}, "sites": [["Er", "4a", 0, 0.75, 0.125], ["P", "4b", 0, 0.25, 0.375], ["O", "16h", 0, 0.0757, 0.2144]], "relaxed_in": "B3LYP", "starting_structure": "a measured one from the Crystallography Open Database"}, "values": {"lowest_optical_vibration_at_Γ_in_cm⁻¹": 132, "highest_vibration_at_Γ_without_the_longitudinal_shift_in_cm⁻¹": 1052}, "notes_on_the_results": {"notes": ["Optical vibrations at Γ in cm⁻¹, each with the element that has the largest share of its kinetic energy: 132 (×2, 84% Er), 134 (100% O), 138 (95% Er), 189 (×2, 79% O), 191 (×2, 47% O), 239 (100% O), 257 (55% O), 284 (×2, 74% O), 304 (67% O), 332 (100% O), 332 (×2, 98% O), 423 (100% O), 486 (100% O), 519 (×2, 73% O), 557 (100% O), 581 (×2, 79% O), 631 (67% O), 657 (71% O), 978 (100% O), 979 (×2, 58% O), 994 (100% O), 1011 (×2, 58% O), 1051 (54% O), 1052 (60% O). In a polar crystal these are the transverse frequencies.", "Each element's frequency in cm⁻¹, if one of its atoms moved in every primitive cell, all in step, with the other atoms held, as a root mean square over sites and directions: Er 147, P 733 and O 593. The root mean square of all the frequencies at Γ, with the three acoustic ones as zero, is 573 cm⁻¹."]}, "run_times": {"this_calculation": ["Our DFT code, B3LYP DFPT Γ-point phonons with their ground state (12 atoms, 4×4×4 k-mesh): 5.8 min on 16 vCPUs (Intel Xeon)."]}}